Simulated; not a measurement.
{"material": "amorphous Ti₅₁Bi₃₉Si₁₀ oxide", "family": "optical oxide films and glasses", "design": {"base": "Ti", "second": "Bi", "second_percent": 39, "third": "Si", "third_percent": 10, "fourth": null, "fourth_percent": 0}, "nominal_atomic_percent": {"Bi": 13.9, "O": 64.35, "Si": 3.57, "Ti": 18.18}, "method": "One cell of this glass, which learned potentials quenched from the melt and DFT then relaxed. One cell's values scatter about the glass's. Springs kept the hot anions from pairing. So fast a quench leaves more disorder than a real glass has, and the composition may really crystallise or unmix. VASP then calculated the cells in r²SCAN+rVV10 at one k-point, without spin. A cell counts as relaxed if no force is over 0.15 eV/Å. A learned potential proposes how the ions follow a strain or a field, and directions in which it slides are pinned. That can leave one cell's modulus a fifth too high. The moduli are Voigt's averages, an upper bound. Neighbours are counted within 1.32 times the cation's usual distance to its three nearest anions, and their means are over the cations. The mean bond length averages each kind of bond's median. The formation energy is from the elements' crystals and molecules, whose runs had their own cutoff and k-meshes, with no correction. The electrons' responses are plain r²SCAN's. ε∞ and the Born charges are from our DFT code, by perturbation theory on a 3×3×3 mesh, and the ions' part of κ from its r²SCAN+rVV10 forces at one k-point. For the charges and the ions' part, our DFT code first relaxed each cell's atoms and volume again, in r²SCAN+rVV10. ε∞, the other values and any relaxed structure shown are of the cells as VASP had relaxed them. The spectrum is VASP's, of independent electrons on a 2×2×2 mesh, with the empty bands raised by HSE06's shift. Tauc's line is fitted where α is 30,000 to 200,000 per cm, and no gap is given where it ends well below the cells' lowest transitions. The index is at 633 nm, from our DFT code's ε∞, with that spectrum's dispersion.", "check_against_measurements": {"summary": "Against measurements on dense films and bulk glasses of oxides and oxynitrides, this method's mean error, and its root-mean-square error in a change, were: density 1% low and 5% (45 cases); Young's modulus 18% low and 21% (29 cases); index 1% high and 3% (34 cases); dielectric constant κ 3% low and 37% (76 cases); Tauc gap 13% low and 23% (31 cases, and 1 with no value). Over amorphous materials of all sorts, they were 1% high and 2% for 50 bond lengths, and 1% high and 13% for 53 coordination numbers. No formation energy or thermal conductivity was compared. Those cases had ε∞, the Born charges and the forces from VASP, so the index and κ with our DFT code's haven't been compared with measurements.", "properties": {"density": {"bar": "met", "least_change_taken_as_resolved": "12%"}, "Young's modulus": {"bar": "missed, with an error in a change of 21% (23% among films), against a bar of 11% and 64% for predicting no change", "least_change_taken_as_resolved": "26%"}, "refractive index": {"bar": "missed, with an error in a change of 4.1% among films, against a bar of 3.5% and 19% for predicting no change", "least_change_taken_as_resolved": "7%"}, "dielectric constant κ": {"bar": "missed, with an error in a change of 37% (45% among films), against a bar of 15% and 90% for predicting no change", "least_change_taken_as_resolved": "57%"}, "Tauc gap": {"bar": "missed, with an error in a change of 23%, against a bar of 9% and 39% for predicting no change", "least_change_taken_as_resolved": "26%"}, "mean bond length": {"bar": "missed, with an error in a change of 2.7% among films, against a bar of 2% and 22% for predicting no change", "least_change_taken_as_resolved": "4%"}, "mean coordination number": {"bar": "missed, with an error in a change of 13% (15% among films), against a bar of 10% and 69% for predicting no change", "least_change_taken_as_resolved": "17%"}}}, "atoms_in_the_cell": {"Bi": 14, "O": 65, "Si": 4, "Ti": 18}, "density_g_per_cm3": 5.995, "youngs_modulus_gpa": 90.854, "mean_coordination": 5.556, "mean_bond_length_angstrom": 2.085, "formation_energy_ev_per_atom": -2.6, "static_dielectric_constant": 34.458, "refractive_index": 2.313, "tauc_gap_ev": 3.833, "bulk_modulus_gpa": 62.462, "shear_modulus_gpa": 36.123, "electronic_dielectric_constant": 5.044, "hse06_gap_between_levels_at_gamma_ev": 3.803, "failures": [], "structure_from_the_learned_potential": {"cubic_cell_side_angstrom": 11.24, "positions_angstrom": {"Bi": [[2.497, 6.396, 0.302], [1.495, 3.611, 3.058], [10.945, 7.496, 8.965], [5.02, 2.046, 4.593], [10.073, 0.834, 2.42], [11.107, 9.062, 5.244], [5.385, 11.047, 8.537], [3.943, 6.036, 6.709], [9.423, 10.835, 8.033], [8.279, 4.849, 7.804], [6.815, 6.886, 4.466], [1.101, 1.905, 6.496], [6.223, 10.362, 2.088], [4.035, 1.698, 0.982]], "O": [[0.821, 1.685, 2.68], [9.272, 2.681, 0.959], [5.925, 8.326, 8.645], [8.174, 4.863, 3.611], [4.762, 6.314, 10.032], [7.465, 0.401, 0.76], [6.931, 2.949, 1.845], [5.991, 5.644, 2.448], [1.617, 8.4, 3.329], [0.486, 10.883, 4.313], [4.23, 3.597, 3.122], [0.927, 3.721, 7.792], [3.412, 6.173, 2.86], [0.958, 2.206, 9.993], [1.462, 8.847, 0.433], [10.75, 0.735, 0.199], [8.933, 3.768, 5.951], [3.808, 8.709, 1.739], [6.935, 4.931, 11.101], [6.648, 8.773, 5.896], [3.105, 1.413, 8.634], [1.448, 5.982, 9.631], [0.748, 0.382, 8.115], [10.552, 9.652, 9.844], [10.436, 5.858, 5.093], [8.864, 5.671, 1.19], [1.401, 4.471, 0.534], [3.318, 10.072, 4.284], [4.208, 10.043, 7.136], [10.201, 8.266, 3.575], [9.368, 10.201, 5.878], [5.386, 1.625, 7.402], [5.19, 0.96, 2.651], [1.751, 6.099, 6.368], [4.19, 4.723, 0.818], [10.207, 1.581, 6.615], [7.776, 1.268, 5.689], [3.631, 7.831, 5.434], [0.432, 6.675, 1.366], [4.084, 8.764, 10.364], [6.642, 7.85, 11.154], [4.625, 11.079, 0.227], [10.604, 4.19, 10.378], [1.953, 10.991, 10.405], [3.655, 3.695, 6.579], [0.491, 3.699, 5.086], [3.279, 3.878, 9.621], [5.292, 5.632, 5.148], [9.169, 8.566, 7.953], [10.279, 5.729, 7.762], [2.523, 11.099, 1.807], [7.295, 10.436, 7.632], [9.598, 2.371, 4.064], [9.9, 6.828, 10.653], [7.844, 10.549, 3.581], [10.659, 9.861, 1.569], [7.575, 6.488, 6.624], [8.621, 1.973, 9.851], [5.668, 11.06, 5.058], [5.659, 2.502, 10.833], [7.799, 6.605, 9.099], [10.766, 4.432, 2.524], [5.631, 4.149, 8.603], [5.335, 8.443, 3.707], [2.941, 1.544, 4.396]], "Si": [[9.093, 2.172, 5.596], [5.363, 7.821, 10.089], [1.721, 0.907, 9.301], [4.488, 5.014, 2.408]], "Ti": [[10.677, 5.258, 0.728], [2.158, 0.079, 3.56], [5.229, 4.489, 10.341], [9.836, 4.44, 4.198], [4.275, 2.906, 8.039], [7.501, 10.666, 5.332], [3.494, 7.999, 3.466], [4.661, 9.499, 5.507], [3.201, 9.796, 0.446], [0.256, 10.264, 11.181], [7.427, 8.146, 7.571], [7.45, 2.05, 0.217], [7.455, 4.617, 1.931], [10.196, 2.345, 10.651], [7.971, 6.563, 10.857], [0.331, 5.117, 6.45], [1.44, 4.105, 9.667], [0.202, 8.311, 2.233]]}}, "structure_relaxed_by_dft": {"cubic_cell_side_angstrom": 11.101, "positions_angstrom": {"Bi": [[2.522, 6.358, 0.299], [1.55, 3.771, 2.894], [10.834, 7.546, 8.982], [5.123, 1.931, 4.687], [10.143, 0.666, 2.791], [11.024, 8.856, 5.247], [5.351, 10.848, 8.427], [3.934, 5.869, 6.629], [9.491, 10.884, 7.974], [8.144, 4.896, 7.855], [6.798, 6.643, 4.39], [1.212, 2.091, 6.319], [6.168, 10.139, 2.016], [4.207, 1.838, 1.037]], "O": [[1.022, 1.74, 2.93], [8.738, 2.914, 0.798], [5.843, 8.369, 8.558], [8.001, 4.312, 3.498], [4.638, 6.252, 9.76], [7.283, 0.33, 0.506], [6.334, 2.782, 1.464], [6.048, 5.412, 2.339], [1.591, 8.155, 3.407], [0.56, 10.702, 4.247], [4.084, 3.477, 2.99], [0.933, 3.85, 7.692], [3.458, 6.071, 2.731], [0.717, 2.08, 9.625], [1.326, 8.735, 0.468], [10.645, 0.939, 0.522], [8.714, 3.817, 5.992], [3.753, 8.634, 1.688], [6.881, 4.872, 10.728], [6.695, 8.665, 5.743], [2.911, 1.372, 8.34], [1.404, 5.893, 9.557], [0.714, 0.04, 7.875], [10.246, 9.691, 9.928], [10.172, 5.83, 5.024], [8.645, 5.657, 1.27], [1.409, 4.321, 0.56], [3.381, 9.839, 4.163], [4.112, 9.865, 7.039], [10.035, 8.112, 3.563], [9.385, 10.229, 5.745], [5.275, 1.572, 7.175], [5.079, 0.789, 2.716], [1.657, 6.276, 6.351], [4.212, 4.628, 0.691], [10.087, 1.757, 6.838], [7.679, 1.267, 5.767], [3.774, 7.65, 5.334], [0.498, 6.493, 1.457], [3.869, 8.644, 10.176], [6.386, 7.771, 11.098], [4.584, 10.935, 0.204], [10.444, 4.163, 10.272], [1.864, 10.896, 10.288], [3.429, 3.572, 6.456], [0.521, 3.814, 5.065], [3.224, 3.776, 9.463], [5.256, 5.364, 5.046], [9.251, 8.515, 7.711], [10.146, 5.814, 7.755], [2.461, 10.997, 1.794], [7.258, 10.244, 7.532], [9.63, 2.306, 4.287], [9.77, 6.807, 10.673], [7.817, 10.524, 3.496], [10.526, 9.789, 1.724], [7.393, 6.458, 6.62], [8.629, 1.802, 9.596], [5.667, 10.909, 5.051], [5.557, 2.415, 10.179], [7.777, 6.806, 9.056], [10.524, 4.285, 2.46], [5.465, 4.231, 8.231], [5.422, 8.244, 3.55], [3.047, 1.39, 4.671]], "Si": [[8.966, 2.214, 5.769], [5.201, 7.769, 9.925], [1.575, 0.776, 9.036], [4.517, 4.887, 2.301]], "Ti": [[10.457, 5.239, 0.738], [2.265, 0.119, 3.577], [5.15, 4.434, 10.047], [9.723, 4.315, 4.187], [4.178, 2.818, 7.892], [7.53, 10.509, 5.274], [3.546, 7.904, 3.385], [4.703, 9.333, 5.465], [3.139, 9.794, 0.418], [0.199, 10.245, 0.104], [7.443, 8.175, 7.527], [7.236, 1.946, 11.016], [7.464, 4.218, 1.789], [10.028, 2.335, 10.588], [7.786, 6.552, 10.824], [0.284, 5.235, 6.419], [1.382, 4.04, 9.54], [0.223, 8.157, 2.266]]}}, "run_times": ["r²SCAN response to a field in our DFT code, 8 runs (98 to 101 atoms): 32 to 36 s each on one H100.", "r²SCAN+rVV10 relaxation in our DFT code, 4 runs (98 to 101 atoms): 59 to 121 s each on 8 vCPUs (AMD EPYC, Intel Xeon).", "r²SCAN+rVV10 force constants in our DFT code, along moves proposed by the learned potential PET-MAD-S 1.6, 4 runs (98 to 101 atoms): 202 to 505 s each on 8 vCPUs (AMD EPYC, Intel Xeon)."]}